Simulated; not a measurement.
{"formula": "Ca2Au15Sb2", "space_group": "R-3m", "property": "electric field gradients and quadrupole couplings", "method": {"name": "r²SCAN", "program": "dft", "known_error": "These runs use's own PAW data, which differ from the ground state's."}, "notes": ["The gradients are for atoms at rest. Vzz is the tensor's principal value of largest size. A coupling is the size of eQVzz/h, for the isotope's tabulated quadrupole moment Q (Stone, IAEA, INDC(NDS)-0833, 2021). A site's number counts its element's sites in the structure's order.", "Spin–orbit coupling is left out, which can move the gradients at and beside Au and Sb. In our tests it moved some heavy elements' by next to nothing, and Bi's in Bi₂Se₃ by over half."], "caution": "Some of these results are doubtful; see the notes after them.", "values": {"sites": {"Ca": {"Vzz_1e21_V_per_m2": 2.15, "asymmetry": 0.0, "isotope": "43Ca", "quadrupole_coupling_size_MHz": 2.12, "highest_NQR_line_MHz": 0.455}, "Au1": {"Vzz_1e21_V_per_m2": -16.3, "asymmetry": 0.39, "Vzz_axis": "at right angles to c", "isotope": "197Au", "quadrupole_coupling_size_MHz": 216, "highest_NQR_line_MHz": 110}, "Au2": {"Vzz_1e21_V_per_m2": -23.0, "asymmetry": 0.47, "Vzz_axis": "at 31° to its shortest bond (to Au)", "isotope": "197Au", "quadrupole_coupling_size_MHz": 304, "highest_NQR_line_MHz": 158}, "Au3": {"Vzz_1e21_V_per_m2": -18.4, "asymmetry": 0.69, "Vzz_axis": "at right angles to c", "isotope": "197Au", "quadrupole_coupling_size_MHz": 243, "highest_NQR_line_MHz": 131}, "Sb": {"Vzz_1e21_V_per_m2": -2.05, "asymmetry": 0.0, "isotope": "121Sb", "quadrupole_coupling_size_MHz": 26.9, "highest_NQR_line_MHz": 8.06}}}, "structure": {"cell": {"a": 9.809, "c": 13.915}, "sites": [["Ca", "6c", 0, 0, 0.3592], ["Au", "9d", 0.5, 0, 0.5], ["Au", "18f", 0.345, 0, 0], ["Au", "18h", 0.1617, 0.8383, 0.5051], ["Sb", "6c", 0, 0, 0.105]], "relaxed_in": "r²SCAN", "starting_structure": "a calculated one from the Alexandria database"}, "ground_state": {"method": "r²SCAN", "program": "dft", "energy_above_hull_meV_per_atom": 40, "magnetic_order": "none"}, "notes_on_the_results": {"notes": ["By Löwdin's projections in the DFT code, Au1's d orbitals hold 9.73 electrons, and dxy + dx²−y² − (dxz + dyz)/2 − dz² is −0.01, with z along the axis of Vzz; Au2's d orbitals hold 9.77 electrons, and dxy + dx²−y² − (dxz + dyz)/2 − dz² is +0.04, with z along the axis of Vzz; Au3's d orbitals hold 9.72 electrons, and dxy + dx²−y² − (dxz + dyz)/2 − dz² is +0.01, with z along the axis of Vzz. These counts move charge from anions to cations, so they compare only between sites with like neighbours, and to about 0.03 electron. A positive imbalance makes Vzz more positive, but uneven p orbitals, which aren't counted, often outweigh it.", "The gradient at Au1, Au2 and Au3 is less sure than the known error says. Those of linear gold(I) were 11 to 38% too small, and those of square-planar gold(III) up to 1.9 mm/s off, most of all where the measured one is near zero.", "At Ca and Sb, a coarser mesh of k-points may change the gradient by up to a quarter, or by 0.04 × 10²¹ V/m² where it is small."]}, "run_times": {"this_property": ["r²SCAN single point with electric field gradients (19 atoms, 9×9×9 k-mesh): 27 s on 16 vCPUs (Intel Xeon).", "r²SCAN single point with electric field gradients on a coarser k-mesh as a check (19 atoms, 256 k-points): 2.7 min on 4 vCPUs (Intel Xeon).", "r²SCAN single point (19 atoms, 256 k-points): 36 s on 16 vCPUs (Intel Xeon).", "Together these used 27 vCPU-minutes."]}}